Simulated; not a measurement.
{"material": "amorphous SiO₂/largely crystalline HfO₂ with an oxide layer of 50% Dy and 50% Sr", "family": "dipole layers between amorphous silica and largely crystalline hafnia", "design": {"dopant": "Dy", "codopant": "Sr", "share": 50}, "added_cations_1e14_per_cm2": {"Dy": 3.63, "Sr": 3.63}, "method": "Learned potentials made this structure. NEP89 quenched the two films, and PET-MAD relaxed them, and then, with every mass set to 25 u, melted the middle of the stack at 5000 K, held it at 3200 K for 4.5 ps, cooled it to 1400 K in 9 ps and then to 100 K, and relaxed it. r²SCAN in our DFT code at 500 eV (PAW, Γ point, dipole correction) then relaxed it for up to 12 steps, towards 0.12 eV/Å. Atoms tagged 0 stayed where the potentials put them, and those tagged 2 moved as one body. The undoped stacks' and crystalline oxides' values were calculated beforehand in our DFT code, with the same PAW files. A threshold shift is the vacuum step of a blank, which is the same stack with a layer of HfO₂, less this stack's. The learned potential is poor for open 4f shells, so it melted Y in place of Dy, and only the DFT relaxation tells the two apart. There Dy is trivalent, with its 4f electrons held in the core, so their levels are left out of the gap.", "check_against_measurements": "This method missed its check: for six elements, differences between mean shifts were 0.32 V off, where 0.25 was allowed and predicting no change gives 0.44. That supports a large change's direction, and not its size. The other quantities are unchecked. Measured with Dy alone, in other stacks: about −0.25 V from a 1 nm cap, of which an unknown share reached the interface (Van Elshocht et al., Journal of Vacuum Science and Technology B 27, 209, 2009). Measured with Sr alone, in other stacks: the most negative of five caps of unknown dose (Kirsch et al., Applied Physics Letters, 2008), whose shifts were 0.25 to 0.6 V in size (Sivasubramani et al., VLSI Symposium 2007).", "limits": "There is no silicon channel, gate metal or fixed charge, and the layer was put at the interface by hand. The potentials have no explicit long-range electrostatics. PET-MAD's energies favour large dipoles more than r²SCAN's do, so it probably exaggerates differences between layers. The slab's free faces can set its gap. The melt's height is fixed by an assumed volume for each oxide, which the added thickness mostly repeats.", "note": "This is one small glass. Its step scatters from glass to glass by 0.6 to 1.2 V, depending on the layer, so only the mean of many is a prediction. A state's shares are as our DFT code divides it among the atoms, and another division would give other shares.", "caution": "Some of these results are doubtful; see the notes after them.", "zero_of_the_shifts": "The blank only adds HfO₂ to HfO₂, which should shift nothing, yet its vacuum step lies 0.26 ± 0.05 V from that of the stack with no layer, for an unknown cause. So the zero of these shifts is unsure by about that much, and those from the blank were mostly more negative than the measured ones.", "threshold_shift_of_all_cells_V": {"mean": -0.905, "standard_error": 0.085, "cells": 127, "mean_from_the_stack_with_no_layer": -0.65}, "r2SCAN": {"vacuum_step_hafnia_less_silica_eV": -0.856, "slab_gap_eV": 4.449, "highest_filled_state_shares": {"O": 0.94, "Si": 0.0, "Hf": 0.05, "Sr": 0.0, "Dy": 0.0}, "lowest_empty_state_shares": {"O": 0.47, "Si": 0.02, "Hf": 0.48, "Sr": 0.02, "Dy": 0.01}, "threshold_shift_V": -1.53, "largest_force_left_eV_per_angstrom": 0.06, "dopants": {"Dy": {"effective_coordination_number": 5.76, "oxygen_bond_angstrom": 2.276, "share_of_its_oxygens_on_Si": 0.25, "share_of_its_oxygens_on_Hf": 0.8}, "Sr": {"effective_coordination_number": 5.38, "oxygen_bond_angstrom": 2.569, "share_of_its_oxygens_on_Si": 0.62, "share_of_its_oxygens_on_Hf": 0.52}}, "Si_O_Si_bridges": 42, "oxygens_on_one_Si": 12, "O_O_bonds": 0}, "structure_from_the_learned_potentials": {"cell_angstrom": [10.5, 10.5, 29.0], "elements": "O Si Si Si O O O Si O O O Si Si O Si O Si Si Si O Si O O Si O O O Si Si O O O O O Si O O Si O O Si O O O O Si O O Si O O O O Si O Si O O O Si Si O O Si O O O O O O O O Hf O O Hf O O O O Hf O O Hf Hf O Hf O O O Hf O Hf O O O O O Hf O Hf O O O Hf O O Hf O O Hf Hf O O Hf O O O O Hf Hf O O O O Hf O Hf O O Hf O O O Hf O O O Hf O Hf O O Hf O O O Sr O O Sr O Sr Dy O Sr Dy O O Dy Dy O", "tags": "111000111110010001101110010110011100010110000011001010110000011100100001212122111212211222111112212121112212111121222211221111222212112222221121111111111111111111", "positions_angstrom": [[4.844, 3.239, 14.985], [5.784, 2.054, 14.416], [6.686, 7.041, 9.104], [1.159, 3.825, 5.934], [6.919, 7.622, 5.949], [6.469, 1.469, 6.171], [9.927, 4.456, 9.96], [8.769, 5.307, 10.77], [7.946, 6.901, 13.965], [6.899, 2.71, 13.377], [3.496, 8.321, 10.798], [8.874, 3.632, 6.259], [10.361, 4.846, 8.434], [7.395, 0.35, 17.976], [3.841, 4.795, 5.738], [1.033, 4.197, 7.52], [7.846, 0.888, 6.848], [8.185, 0.632, 10.037], [3.286, 9.819, 10.183], [4.77, 3.497, 5.338], [3.467, 4.291, 11.284], [9.869, 0.813, 10.047], [5.048, 7.654, 12.932], [8.081, 8.376, 6.833], [1.217, 0.791, 8.17], [9.458, 6.351, 11.832], [1.856, 8.238, 7.351], [0.055, 7.563, 15.761], [0.514, 10.458, 9.313], [8.982, 2.022, 6.552], [10.392, 9.069, 8.803], [4.144, 3.036, 12.113], [7.952, 9.904, 11.009], [4.85, 0.998, 13.521], [2.26, 1.358, 7.068], [3.602, 4.779, 7.337], [3.718, 9.927, 8.561], [8.028, 2.754, 12.159], [2.317, 4.683, 5.145], [7.762, 5.964, 9.685], [3.687, 1.472, 12.401], [7.567, 8.204, 8.393], [1.594, 2.268, 5.919], [10.159, 4.002, 5.308], [4.715, 6.122, 5.416], [6.066, 3.047, 6.222], [0.023, 7.321, 14.128], [7.592, 1.963, 10.801], [0.318, 7.854, 7.827], [0.245, 6.421, 8.6], [1.669, 10.085, 10.402], [8.157, 9.908, 6.292], [2.137, 1.433, 12.841], [4.162, 3.597, 8.279], [9.498, 2.312, 12.647], [4.616, 7.307, 11.449], [7.372, 3.883, 5.697], [3.384, 2.216, 7.88], [7.768, 0.681, 8.434], [3.17, 9.232, 7.185], [5.41, 7.195, 6.426], [3.897, 3.975, 9.772], [5.863, 7.503, 10.409], [9.381, 6.295, 13.481], [5.585, 6.609, 7.941], [2.811, 0.039, 6.291], [4.001, 0.461, 11.108], [9.612, 7.793, 6.706], [8.996, 4.578, 7.582], [4.389, 8.449, 6.494], [5.712, 3.369, 7.794], [1.938, 4.399, 11.652], [4.278, 0.05, 23.426], [2.058, 6.964, 18.244], [5.75, 0.051, 22.041], [8.395, 0.146, 19.702], [2.985, 8.807, 23.798], [8.27, 7.049, 21.847], [9.586, 1.864, 19.841], [7.533, 8.824, 20.209], [0.544, 5.506, 18.599], [8.274, 3.55, 21.848], [7.317, 3.371, 18.043], [4.278, 3.55, 23.429], [6.862, 5.303, 22.333], [9.938, 10.192, 18.467], [7.61, 7.323, 16.064], [5.745, 7.051, 22.039], [0.179, 1.8, 23.849], [0.178, 8.801, 23.852], [5.877, 1.723, 18.412], [10.034, 7.416, 18.889], [8.511, 3.566, 19.707], [4.47, 1.836, 19.956], [1.877, 3.799, 15.074], [3.025, 0.051, 21.84], [5.426, 8.799, 23.854], [1.297, 8.432, 16.288], [9.53, 3.55, 23.429], [4.343, 5.349, 19.539], [1.612, 5.305, 22.327], [1.93, 1.875, 20.063], [4.325, 5.729, 16.34], [7.209, 5.286, 15.973], [1.615, 1.802, 22.326], [0.494, 7.053, 22.036], [7.076, 5.256, 20.132], [6.865, 1.8, 22.334], [9.953, 3.823, 18.054], [7.069, 1.769, 20.17], [8.322, 0.238, 16.021], [8.264, 6.962, 19.753], [5.75, 3.551, 22.042], [4.237, 8.634, 19.312], [1.614, 8.803, 22.325], [0.499, 0.052, 22.036], [0.176, 5.302, 23.852], [5.423, 5.302, 23.855], [9.565, 1.747, 16.259], [3.265, 3.521, 19.67], [9.528, 7.051, 23.429], [8.276, 0.044, 21.848], [4.59, 3.272, 17.853], [1.813, 8.847, 20.188], [2.075, 3.852, 17.982], [3.381, 0.071, 19.593], [3.023, 3.553, 21.845], [9.533, 0.048, 23.428], [8.236, 5.303, 23.802], [8.239, 1.803, 23.804], [0.911, 8.828, 18.345], [2.983, 5.306, 23.798], [9.588, 5.286, 20.005], [2.052, 0.019, 18.065], [6.863, 8.801, 22.332], [3.018, 7.06, 21.843], [0.497, 3.553, 22.036], [2.986, 1.803, 23.798], [4.275, 7.052, 23.427], [5.426, 1.8, 23.855], [3.269, 7.006, 19.814], [7.195, 7.013, 18.028], [8.236, 8.8, 23.805], [3.384, 4.026, 16.286], [4.624, 0.287, 17.946], [9.236, 8.525, 16.177], [6.59, 1.321, 15.606], [4.156, 8.731, 16.735], [6.337, 8.673, 15.656], [7.893, 4.337, 11.736], [10.297, 10.458, 12.532], [8.605, 10.315, 14.163], [5.77, 5.387, 13.888], [8.993, 3.98, 16.103], [9.669, 4.79, 14.028], [6.709, 9.362, 13.045], [0.537, 1.767, 18.24], [4.247, 5.701, 11.593], [10.238, 6.118, 16.516], [5.961, 5.138, 17.973], [0.912, 3.403, 13.228], [1.824, 5.237, 20.22]]}, "structure_after_r2SCAN": {"cell_angstrom": [10.5, 10.5, 29.0], "elements": "O Si Si Si O O O Si O O O Si Si O Si O Si Si Si O Si O O Si O O O Si Si O O O O O Si O O Si O O Si O O O O Si O O Si O O O O Si O Si O O O Si Si O O Si O O O O O O O O Hf O O Hf O O O O Hf O O Hf Hf O Hf O O O Hf O Hf O O O O O Hf O Hf O O O Hf O O Hf O O Hf Hf O O Hf O O O O Hf Hf O O O O Hf O Hf O O Hf O O O Hf O O O Hf O Hf O O Hf O O O Sr O O Sr O Sr Dy O Sr Dy O O Dy Dy O", "tags": "111000111110010001101110010110011100010110000011001010110000011100100001212122111212211222111112212121112212111121222211221111222212112222221121111111111111111111", "positions_angstrom": [[4.91, 3.381, 14.781], [5.856, 2.158, 14.336], [6.685, 7.038, 9.09], [1.159, 3.825, 5.934], [6.919, 7.622, 5.949], [6.469, 1.469, 6.171], [9.932, 4.412, 9.935], [8.782, 5.324, 10.678], [8.07, 7.078, 13.698], [6.96, 2.764, 13.285], [3.48, 8.285, 10.718], [8.874, 3.632, 6.259], [10.361, 4.846, 8.434], [7.552, 0.463, 17.711], [3.841, 4.795, 5.738], [1.033, 4.197, 7.52], [7.846, 0.888, 6.848], [8.212, 0.643, 10.014], [3.291, 9.807, 10.176], [4.77, 3.497, 5.338], [3.501, 4.304, 11.256], [9.891, 0.828, 10.037], [5.005, 7.739, 12.89], [8.081, 8.376, 6.833], [1.217, 0.791, 8.17], [9.517, 6.454, 11.589], [1.856, 8.238, 7.351], [0.185, 7.776, 15.45], [0.522, 10.455, 9.31], [8.982, 2.022, 6.552], [10.392, 9.069, 8.803], [4.153, 3.022, 12.052], [7.978, 9.886, 10.932], [4.908, 1.047, 13.512], [2.26, 1.358, 7.068], [3.602, 4.779, 7.337], [3.718, 9.927, 8.561], [8.085, 2.798, 12.089], [2.317, 4.683, 5.145], [7.741, 5.92, 9.598], [3.724, 1.469, 12.39], [7.567, 8.204, 8.393], [1.594, 2.268, 5.919], [10.159, 4.002, 5.308], [4.715, 6.122, 5.416], [6.066, 3.047, 6.222], [0.13, 7.538, 13.809], [7.622, 1.978, 10.762], [0.318, 7.854, 7.827], [0.245, 6.421, 8.6], [1.682, 10.09, 10.395], [8.157, 9.908, 6.292], [2.179, 1.428, 12.833], [4.162, 3.597, 8.279], [9.56, 2.382, 12.557], [4.603, 7.32, 11.422], [7.372, 3.883, 5.697], [3.384, 2.216, 7.88], [7.768, 0.681, 8.434], [3.17, 9.232, 7.185], [5.41, 7.195, 6.426], [3.972, 4.016, 9.76], [5.884, 7.49, 10.413], [9.499, 6.456, 13.228], [5.585, 6.609, 7.941], [2.811, 0.039, 6.291], [4.035, 0.409, 11.13], [9.612, 7.793, 6.706], [8.996, 4.578, 7.582], [4.389, 8.449, 6.494], [5.712, 3.369, 7.794], [1.958, 4.414, 11.54], [4.524, 0.257, 23.086], [2.255, 7.19, 17.879], [5.996, 0.258, 21.701], [8.621, 0.357, 19.386], [3.231, 9.014, 23.458], [8.516, 7.256, 21.507], [9.826, 2.067, 19.494], [7.768, 9.03, 19.883], [0.748, 5.721, 18.283], [8.519, 3.757, 21.508], [7.54, 3.566, 17.696], [4.524, 3.757, 23.089], [7.108, 5.51, 21.992], [10.112, 10.421, 18.053], [7.752, 7.508, 15.782], [5.991, 7.258, 21.699], [0.425, 2.007, 23.509], [0.424, 9.008, 23.511], [6.073, 1.897, 18.036], [10.235, 7.644, 18.573], [8.731, 3.762, 19.374], [4.708, 2.021, 19.621], [1.946, 3.932, 14.925], [3.27, 0.258, 21.5], [5.672, 9.006, 23.514], [1.435, 8.654, 15.926], [9.776, 3.757, 23.089], [4.544, 5.561, 19.227], [1.857, 5.512, 21.987], [2.163, 2.068, 19.722], [4.486, 5.927, 16.044], [7.359, 5.475, 15.701], [1.861, 2.009, 21.986], [0.74, 7.26, 21.696], [7.298, 5.441, 19.791], [7.111, 2.007, 21.994], [10.167, 4.032, 17.736], [7.308, 1.974, 19.82], [8.509, 0.425, 15.843], [8.479, 7.169, 19.428], [5.996, 3.758, 21.702], [4.439, 8.835, 18.968], [1.86, 9.01, 21.984], [0.745, 0.259, 21.695], [0.422, 5.509, 23.511], [5.669, 5.509, 23.515], [9.74, 1.947, 15.94], [3.501, 3.71, 19.365], [9.774, 7.258, 23.088], [8.522, 0.251, 21.508], [4.774, 3.483, 17.554], [2.014, 9.057, 19.842], [2.26, 4.064, 17.727], [3.588, 0.276, 19.248], [3.268, 3.76, 21.504], [9.778, 0.255, 23.088], [8.482, 5.51, 23.462], [8.485, 2.01, 23.463], [1.098, 9.045, 18.006], [3.228, 5.514, 23.458], [9.804, 5.495, 19.68], [2.242, 0.213, 17.725], [7.109, 9.008, 21.992], [3.264, 7.267, 21.502], [0.743, 3.76, 21.696], [3.232, 2.01, 23.457], [4.521, 7.26, 23.087], [5.672, 2.007, 23.514], [3.464, 7.216, 19.468], [7.398, 7.202, 17.731], [8.482, 9.007, 23.465], [3.516, 4.244, 16.046], [4.785, 0.491, 17.59], [9.372, 8.75, 15.857], [6.68, 1.55, 15.584], [4.23, 8.899, 16.37], [6.416, 8.777, 15.387], [7.93, 4.389, 11.689], [10.349, 10.484, 12.512], [8.536, 10.535, 13.969], [5.9, 5.505, 13.732], [9.126, 4.154, 15.85], [9.809, 4.969, 13.795], [6.692, 9.446, 12.897], [0.765, 1.989, 17.895], [4.27, 5.711, 11.603], [10.371, 6.346, 16.207], [6.16, 5.328, 17.689], [0.964, 3.435, 13.129], [2.032, 5.48, 19.889]]}, "notes_on_the_results": {"known_limit": "Where our DFT code holds a lanthanide's 4f shell in the core, it uses pslibrary's PAW files with an added f projector. That projector was set by agreement with VASP, so a repeat in VASP isn't wholly independent. "}, "run_times": ["melt and quench of 2 cells with the learned potential PET-MAD, 64 runs (162 atoms): 2,756 to 5,917 s each on 4 vCPUs (AMD EPYC, Intel Xeon).", "r²SCAN relaxation in our DFT code, 128 runs (162 atoms): 117 to 657 s each on 16 vCPUs (AMD EPYC, Intel Xeon).", "HSE06 single point in our DFT code, 3 runs (162 atoms): 577 to 1,061 s each on 16 vCPUs (AMD EPYC, Intel Xeon)."]}